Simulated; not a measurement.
{"formula": "Sr2AcAlO5", "space_group": "I4/mcm", "property": "refractive index and optical absorption", "method": {"name": "r²SCAN by independent particles, moved to HSE06's gap, without excitons, local fields, phonons or spin–orbit coupling", "program": "dft", "known_error": "In our tests on 54 crystals with direct gaps over 1.2 eV, it missed the refractive index measured below the gap by 3% on average, while Abbe numbers were about a quarter too high, and absorption near the edge was often only half the measured."}, "notes": ["Coordinates of k are in the reciprocal axes of the conventional cell.", "The remaining notes are on the crystal's structure and ground state.", "The gap in r²SCAN is typically 20 to 30% too narrow, by our tests."], "values": {"refractive_index_at_long_wavelengths": 1.88, "electronic_permittivity": 3.53, "refractive_index_at_589_nm": 1.91, "refractive_index_at_589_nm_by_polarisation": {"across c": 1.9, "along c": 1.91}, "birefringence_at_long_wavelengths": 0.006, "birefringence_at_589_nm": 0.007, "abbe_number": 50, "onset_of_direct_absorption_at_1_per_μm_eV": 6.11, "onset_above_band_gap_eV": 0.38, "onset_of_direct_absorption_at_10_per_μm_eV": 6.71, "direct_absorption_at_589_nm_per_μm": 0, "efficiency_of_an_ideal_solar_cell_0.5_μm_thick_by_direct_absorption_percent": 0.0}, "structure": {"cell": {"a": 6.804, "c": 11.208}, "sites": [["Sr", "8h", 0.1733, 0.6733, 0], ["Al", "4b", 0, 0.5, 0.25], ["Ac", "4a", 0, 0, 0.25], ["O", "4c", 0, 0, 0], ["O", "16l", 0.1442, 0.6442, 0.3454]], "relaxed_in": "r²SCAN", "starting_structure": "a calculated one from the Alexandria database"}, "ground_state": {"method": "r²SCAN", "program": "dft", "energy_above_hull_meV_per_atom": 6, "magnetic_order": "none"}, "notes_on_the_results": {"notes": ["Every transition is moved up by 1.02 eV, which makes the least direct gap 5.80 eV, as in HSE06. The band gap in HSE06 is 5.73 eV, and without phonons nothing is absorbed between the two.", "The transition across r²SCAN's least direct gap, at the zone-boundary point k = (0.5, 0.5, 0), is forbidden or nearly so: its Kane energy 2|p|²/m is under 0.01 eV. The first transition at that point whose mean Kane energy is 1 eV or more lies 1.80 eV higher.", "Direct absorption that is under 1 per μm, but can still matter in a thick piece, begins at the least direct gap of 5.80 eV.", "The polarisations' onsets lie close together: their spread, from where one reaches 1 per μm to where all do, is 0.04 eV.", "Up to 13 eV, the mean ε₂, smoothed by 0.1 eV, has a peak of 6.2 at 9.3 eV.", "The onsets share the error of HSE06's gap. In our tests on crystals other than halides to which it gave 4 to 6 eV, HSE06 missed 14 measured band gaps by 0.4 eV on average, nearly always too narrow, and 28 edges of absorption by as much, either way."]}, "run_times": {"this_property": ["HSE06 single point with band energies (18 atoms, 3×3×3 k-mesh, bands at 4 k-points): 23 s on 16 vCPUs (Intel Xeon).", "r²SCAN single point with independent-particle optics, 2 runs (18 atoms, 75 k-points): 30 s (1 k-point for the optics, 79 empty bands) and 8.8 min (100 empty bands, k·p interpolation between the k-points) on 4 vCPUs (Intel Xeon).", "Together these used 44 vCPU-minutes."]}}